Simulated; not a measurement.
{"property": "XPS core-level shifts at a defect", "host": "monoclinic HfO₂", "formula": "HfO2", "space_group": "P2_1/c", "defect": "Be on a site of Hf", "symbol": "Be_Hf(-2)", "charge": -2, "series": ["Core-level shifts of the host's atoms around a guest on a site of Hf in monoclinic HfO₂"], "method": "Every value is calculated by DFT, and not measured, in the plane-wave PAW program VASP 6.6.1. The cell has 144 sites, on a lattice from r²SCAN in our DFT code, with one mean-value k-point, a cutoff of 410 eV and the PAW files Be_GW, Hf_sv_GW and O. The start is the lowest state of this charge in an earlier search of many sites, shapes and spins, in r²SCAN and HSE06. Its relaxation is in the meta-GGA r²SCAN, as a closed shell. That state's bonds, charges and core levels are used to choose at most three atoms, within 5.5 Å of the defect. On that structure, r²SCAN, the screened hybrid HSE06 and the GGA PBEsol give each one's binding energy as the difference of two total energies (ΔSCF), without and with a whole core hole. Its electron leaves the cell, the valence electrons relax, and the atoms and the other core electrons are held. The hole has no spin, and there is no spin–orbit coupling. Such an energy holds a constant of the PAW file, so only its shift is given, from a reference in the same supercell. Our own code aligns each cell with the perfect one by its far atoms' core levels, and takes out the potential of a charged defect's images, as Kumagai and Oba's point charges (Phys. Rev. B 89, 195205) in the crystal's calculated static permittivity. Bader charges are from critic2, with the smooth valence density summed in the whole density's basins, so they can differ from all-electron ones. The warm-ups start from neutral atoms' density, which in a charged cell draws a harmless warning from VASP's mixer (BRMIX).", "definitions": "A positive shift is to a higher binding energy. It's that between two peaks of one sample, with one Fermi level, in the limit of few defects. A defect that moves the Fermi level also moves all the peaks together, which isn't counted. A charged defect's own potential is counted, with no screening by free carriers or by a nearby defect of the other sign. The initial-state part is from the Kohn–Sham core level in the ground state, and the screening part is the rest, which is negative where the electrons screen the hole better than at the reference. The final state is the one that an SCF with a closed shell reached, and there are no satellites, widths or intensities. Few atoms lie beside a dilute defect, so a shift doesn't show that its peak could be seen. A small v is a vacancy.", "lab_check": "This method missed its lab check, whose mark was a mean miss of 25%. On 36 shifts of a host's atom with one or two known bonds changed, r²SCAN's mean miss was 0.63 eV, or 56% of the measured shifts' mean size (59% in HSE06 and 52% in PBEsol). Of the 34 that were measured at 0.3 eV or more, it gave 33 the right sign and 1 almost no shift, but it gave the smaller shift of Si–H in silicon the wrong sign. All are lines of O, C, Si, Ge or As, so no metal's line was checked, and none was measured at a lone defect in a bulk crystal. They are of the same bond at a surface, at an interface or in a film, where its strain, screening and charge differ. Our shift was too large in 13 of the 14 where our defect was charged (mostly O–H), and too small in 15 of the 22 where it was neutral. On 6 shifts between two forms of a guest, mostly in heavily doped or implanted samples, r²SCAN's mean miss was 2.55 eV (89%), with every sign right. Most of that miss is from two shifts in SiO₂ between forms of opposite charge, which it made about 2.5 times too large.", "known_error": "In our tests in r²SCAN, a cell about twice as large moved 35 shifts at 16 charged defects by a mean 0.02 eV (1.5% of their mean size) and at most 0.08, and 12 shifts at 6 neutral ones by a mean 0.04 eV (6%) and at most 0.15, at a deep defect in silicon. A cutoff of 600 eV with harder PAW files for the light elements moved 20 shifts by a mean 0.01 eV (0.7%). Like atoms' core levels in the perfect cells differ by up to 0.04 eV, and mostly by under 0.01, so a shift of under 0.1 eV means little. Searching 47 defects again, with three times the random moves, found a state that was over 0.1 eV lower at 5 of their 154 stable charges (3%), all in oxides.", "notes": ["Be's own line isn't given, as this defect is the reference for Be's other forms in this crystal.", "In our tests on a few gas molecules, this PAW file for Hf, with its frozen core, made Hf 4f shifts from the HfO₂ molecule's line about 0.3 eV (19%) larger than all-electron ΔSCF's in PySCF."], "lines": [{"line": "O 1s", "atom": "O2", "which": "the O whose bonds the defect changes most, or one of several such, which is on or near a site of its own, 1.5 Å from the nearest part of the defect", "neighbours_in_r²SCAN": "1 Be at 1.53 Å and 2 Hf at 2.05 to 2.11 Å", "Bader_charge_in_r²SCAN_e": -1.44, "against": "the line of O on the same kind of site in the perfect crystal", "shift_eV": {"r²SCAN": -0.25, "HSE06": -0.27, "PBEsol": -0.26}, "shift_from_the_mean_line_of_all_its_sites_eV": {"r²SCAN": -0.5, "HSE06": -0.53, "PBEsol": -0.5}, "agreement_between_methods": "The three methods agree on the sign. They span 0.02 eV, or 8% of their mean size.", "parts_in_r²SCAN_eV": {"initial_state": -0.57, "screening": 0.32}, "alignment_and_images_included_in_r²SCAN_eV": -0.49, "reference_sites_in_r²SCAN": [{"share": 0.5, "neighbours": "4 Hf at 2.14 to 2.25 Å", "Bader_charge_e": -1.35, "shift_from_the_mean_eV": 0.24}, {"is_this_atom's": true, "share": 0.5, "neighbours": "3 Hf at 2.04 to 2.14 Å", "Bader_charge_e": -1.29, "shift_from_the_mean_eV": -0.24}]}, {"line": "Hf 4f", "atom": "Hf9", "which": "the Hf whose bonds the defect changes most, or one of several such, which is on or near a site of its own, 2.6 Å from the nearest part of the defect", "neighbours_in_r²SCAN": "7 O at 2.02 to 2.28 Å and 1 Be at 2.61 Å", "Bader_charge_in_r²SCAN_e": 2.62, "against": "the line of Hf in the perfect crystal", "shift_eV": {"r²SCAN": -0.34, "HSE06": -0.34, "PBEsol": -0.33}, "agreement_between_methods": "The three methods agree on the sign. They span 0.01 eV, or 3% of their mean size.", "parts_in_r²SCAN_eV": {"initial_state": -0.33, "screening": -0.01}, "alignment_and_images_included_in_r²SCAN_eV": -0.48, "reference_sites_in_r²SCAN": [{"neighbours": "7 O at 2.04 to 2.25 Å", "Bader_charge_e": 2.65}]}, {"line": "O 1s", "atom": "O5", "which": "of the O at and around the defect, the one with the largest initial-state shift, which is on or near a site of its own, 2.3 Å from the nearest part of the defect", "neighbours_in_r²SCAN": "3 Hf at 2.07 to 2.13 Å", "Bader_charge_in_r²SCAN_e": -1.29, "against": "the line of O on the same kind of site in the perfect crystal", "shift_eV": {"r²SCAN": -1.16, "HSE06": -1.2, "PBEsol": -1.11}, "shift_from_the_mean_line_of_all_its_sites_eV": {"r²SCAN": -0.91, "HSE06": -0.94, "PBEsol": -0.87}, "agreement_between_methods": "The three methods agree on the sign. They span 0.09 eV, or 8% of their mean size.", "parts_in_r²SCAN_eV": {"initial_state": -1.11, "screening": -0.05}, "alignment_and_images_included_in_r²SCAN_eV": -0.48, "reference_sites_in_r²SCAN": [{"is_this_atom's": true, "share": 0.5, "neighbours": "4 Hf at 2.14 to 2.25 Å", "Bader_charge_e": -1.35, "shift_from_the_mean_eV": 0.24}, {"share": 0.5, "neighbours": "3 Hf at 2.04 to 2.14 Å", "Bader_charge_e": -1.29, "shift_from_the_mean_eV": -0.24}]}], "structure_in_r²SCAN": {"shape": "One Be lies between the sites, with 3 O at 1.53 to 1.59 Å and 1 Hf at 2.61 Å. A 7-fold site of Hf is empty, 1.03 Å from the Be.", "largest_force_eV_per_Å": 0.02, "triplet_above_the_closed_shell_at_this_structure_and_k_point_eV": 4.7, "nearest_and_most_shifted_atoms": {"columns": "atom, x, y and z (Å from the defect's middle), Bader charge (e), and initial-state shift (eV; Hf 4f and O 1s) from its own site in the perfect crystal, or for one of the defect's own atoms from its reference", "rows": ["Be1 0.474 -0.164 0.120 +1.72 –", "O2 0.727 -1.327 -0.847 -1.44 -0.57", "O3 1.336 1.128 0.122 -1.42 -0.50", "O4 0.350 -0.555 1.652 -1.42 -0.47", "O5 -1.190 1.726 -1.655 -1.29 -1.11", "O6 -2.199 -1.052 0.988 -1.31 -1.09", "O7 -1.673 1.830 1.135 -1.29 -0.96", "O8 -1.723 -0.991 -1.883 -1.30 -1.04", "Hf9 2.012 0.612 2.084 +2.62 -0.33", "O10 3.097 -0.975 0.851 -1.36 -0.31", "Hf11 2.426 -2.446 -0.571 +2.63 -0.33", "Hf12 -0.920 -1.953 2.443 +2.65 -0.38", "Hf13 -2.638 -2.344 -0.541 +2.65 -0.54", "Hf14 -0.070 -1.948 -2.699 +2.65 -0.44", "Hf15 -2.644 2.697 -0.552 +2.65 -0.56", "Hf16 -3.075 0.585 2.011 +2.65 -0.56", "O17 -3.522 2.031 -2.421 -1.30 -0.56"]}, "primitive_cell_Å": ["5.1136 0.0000 -0.0068", "0.0000 5.1816 0.0000", "-0.8647 0.0000 5.2237"], "supercell_matrix": [[-1, 2, -1], [1, 2, 1], [2, -1, -1]], "nearest_image_Å": 12.4}, "run_times": ["r²SCAN relaxation in VASP, with core levels and a triplet's single point (144 atoms): 1,275 s on 16 vCPUs (AMD EPYC).", "r²SCAN relaxation of the perfect cell in VASP, with core levels and Bader charges (144 atoms): 341 s on 16 vCPUs (AMD EPYC).", "r²SCAN single point in VASP, and its Bader charges in critic2, 2 runs (144 atoms): 268 to 274 s each on 16 vCPUs (AMD EPYC).", "r²SCAN single points without a core hole and with each, in VASP, from a semilocal warm-up, 3 runs (144 atoms): 580 to 891 s each on 16 vCPUs (AMD EPYC).", "HSE06 single point without a core hole, in VASP, from a semilocal warm-up, 2 runs (144 atoms): 1,096 to 1,227 s each on 16 vCPUs (AMD EPYC, Intel Xeon).", "HSE06 single point with a core hole, in VASP, from a semilocal warm-up, 6 runs (144 atoms): 1,254 to 1,888 s each on 16 vCPUs (AMD EPYC, Intel Xeon).", "PBEsol single points without a core hole and with each, in VASP, from a semilocal warm-up, 3 runs (144 atoms): 370 to 618 s each on 16 vCPUs (AMD EPYC, Intel Xeon).", "PBEsol single point without a core hole, in VASP, from a semilocal warm-up (144 atoms): 222 s on 16 vCPUs (AMD EPYC)."]}